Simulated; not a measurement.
{"fragment": "N2", "formula": "N2", "covered_by": "B*, 26 in the cell, or 23.2 a nm²", "face": "Mo(110)", "about": "Part of a network of reactions for the thermal atomic layer deposition of Mo on itself. The slab was cut from the crystal at rev-vdW-DF2's lattice (a = 3.149 Å), and is 6.7 Å thick, with its lowest 50% of atoms held. In rev-vdW-DF2's tests of this slab with Cl, CO and an adatom, a finer k-mesh than the energies' moved an energy of adsorption by up to 0.03 eV (1.5%), a wider cell (where the site was the same) by 0.02 eV (0.8%), and more held layers by 0.02 eV (0.9%), where the percentages are of those energies' mean size. ", "method": "Plane-wave PAW DFT in our DFT code. rev-vdW-DF2 made the structures and vibrations, from starts that learned potentials proposed, and r²SCAN+rVV10, optB88-vdW and RPBE are single points on those structures. optB88-vdW is close kin to rev-vdW-DF2, so their agreement shows little. RPBE has no dispersion, so it binds large fragments too weakly, to the slab and to each other. A star marks what is adsorbed. Energies are electronic, with no zero-point energy unless they say so. PET-MAD ran with D3 dispersion. The slab is Mo64, with its lowest 32 atoms held, in a cell of 1.12 nm² by 25 Å, with a dipole correction. Its k-mesh is 2×2 shifted for structures and 3×3 for energies, which are extrapolated from a Gaussian smearing of 0.2 eV. Each energy had a search for lower electronic states. rev-vdW-DF2's also tested for a magnet, and the other methods have spin only where it found one. In a bond or a structure the slab's atoms are marked (s) and the layer's (l), and z is from the slab's highest atom under the layer alone. Atoms count as bonded within 1.22 times the sum of their covalent radii plus 0.1 Å, and hollows of different stacking aren't told apart. Wavenumbers are with the slab held still, so by the reduced mass the stretch of a bond to one of its atoms is too low, by up to about half where that atom is much the lighter. The layer is held still too, so the stretch of a heavy atom's bond to one of its light atoms can be several times too low. The layer serves as the surface. Its atoms stay near their places in the lowest arrangement found in which all touch the slab, and none of the slab's moves by over about 1.8 Å. Each energy is taken against that layer alone. Whatever the equation names is added to the whole layer. Whether such a layer would form, or last at a process's temperature, isn't tested here.", "the_layer_alone_in_rev-vdW-DF2": {"copies_by_their_bonds": {"B to 3 Mo": 22, "B to 4 Mo": 4}, "contacts_of_bonding_length_between_copies": {"B–B": 40}}, "known_errors": ["Against 9 binding energies of H, O and small molecules on Ru, Rh and Ir, derived from measurements, the mean absolute error was 0.33 eV (29% of the mean size) in rev-vdW-DF2, 0.49 (43%) in r²SCAN+rVV10, 0.33 (29%) in optB88-vdW and 0.29 (25%) in RPBE. In rev-vdW-DF2, all of them were too strong. RPBE's error is mostly that of NH₃ and two alkanes, which it binds too weakly or not at all. In rev-vdW-DF2, 7 differences between them of over 0.2 eV (0.61 on average) were 25% off, and 100% had the right sign. So rev-vdW-DF2 missed our pass mark (0.2 eV and 25%, with differences under 50% off and 85% right in sign). Trends between faces are barely tested. No measured case had a halogen, a precursor or a large ligand, or was on Mo or a compound.", "That check is of clean faces. Among spectators only two values were checked, water's binding among O on Ru and CO's barrier to burning among O on Rh (with 0.44 of a layer, against the measured 0.5), and the mean absolute error was 0.18 eV (20% of the mean size) in rev-vdW-DF2, 0.33 (37%) in r²SCAN+rVV10, 0.18 (21%) in optB88-vdW and 0.27 (30%) in RPBE. These are too few for a pass.", "A lower arrangement may exist. A fragment that is no step's reactant has seldom had such a start.", "Of 161 random states and tops on covered faces, a search twice as long from another seed found one lower by over 0.1 eV for 29 (18%), by 1.12 eV at most, and only a higher one for 25. It found one for 1 of the 2 that had none.", "In 14 random cases with no spin in the narrower cells, VASP's r²SCAN+rVV10 gave the saddles' heights over their two ends within 0.008 eV of this program's on average (1.0% of their mean size), and 0.04 eV at worst."], "search": "The learned potential PET-MAD relaxed 40 starts, and then 16 changes to the lowest. Another learned potential relaxed the lowest again, with more starts. DFT relaxed 6 of the proposed structures. The given state is from one that was taken from the path of a step.", "reaction": "N2(g) → N2*", "its_energy_eV": {"covered": {"rev-vdW-DF2": -0.51, "r²SCAN+rVV10": -0.32, "optB88-vdW": -0.58, "RPBE": 0.67, "range": "1.25 eV, 240% of their mean size (0.26 eV without RPBE)", "signs": "differ, but only by RPBE's"}, "clean": {"rev-vdW-DF2": -1.61, "r²SCAN+rVV10": -1.8, "optB88-vdW": -1.5, "RPBE": -0.78}}, "rise_from_the_clean_face_eV": {"rev-vdW-DF2": 1.1, "r²SCAN+rVV10": 1.48, "optB88-vdW": 0.92, "RPBE": 1.45, "range": "0.56 eV, 45% of their mean size (0.56 eV without RPBE)", "signs": "agree"}, "in_rev-vdW-DF2": {"bonded": "N to 2 B and 1 Mo (×2)", "bonded_on_the_clean_face": "N to 3 Mo (×2)", "bonds_to_the_slab_Å": {"N1–B(l)": [1.48, 1.52], "N1–Mo(s)": [2.2], "N2–B(l)": [1.49, 1.5], "N2–Mo(s)": [2.31]}, "own_bonds_Å": {"N1–N2": 1.45}, "bader_charge_e": -2.71, "bader_charges_e": {"N1": -1.36, "N2": -1.35}, "work_function_eV": {"the_layer_alone": 5.95, "with_it": 5.74}, "structure_Å": "N1 0.00 0.00 1.94; N2 -1.44 0.09 1.82; Mo(s) -0.39 -0.34 -0.20; B(l) 0.49 -1.44 1.91; B(l) 0.88 0.98 1.27; B(l) -2.12 -1.24 1.66; B(l) -2.34 1.24 1.47"}, "run_times": ["a search for a fragment's layers with the learned potential PET-MAD (90 atoms): 1,291 s on 16 vCPUs (AMD EPYC).", "anneals by molecular dynamics, and relaxations with a learned potential, and not DFT (90 atoms): 108 s on one shared H100.", "relaxations with a learned potential, and not DFT, 2 runs (90 to 92 atoms): 1 to 9 s each on one shared H100.", "rev-vdW-DF2 relaxation of a slab in our DFT code, 11 runs (90 to 92 atoms): 45 to 220 s each on 16 vCPUs (AMD EPYC, Intel Xeon).", "rev-vdW-DF2 single point on a slab in our DFT code, with a search for lower electronic states, 4 runs (90 to 92 atoms): 34 to 449 s each on 16 vCPUs (AMD EPYC, Intel Xeon).", "a search for a fragment's poses with the learned potential PET-MAD (92 atoms): 116 s on 16 vCPUs (AMD EPYC).", "r²SCAN+rVV10 single point on a slab in our DFT code, with a search for lower electronic states, 2 runs (90 to 92 atoms): 223 to 268 s each on 16 vCPUs (AMD EPYC, Intel Xeon).", "optB88-vdW single point on a slab in our DFT code, with a search for lower electronic states, 2 runs (90 to 92 atoms): 79 to 131 s each on 16 vCPUs (Intel Xeon).", "RPBE single point on a slab in our DFT code, with a search for lower electronic states, 2 runs (90 to 92 atoms): 72 to 146 s each on 16 vCPUs (Intel Xeon).", "rev-vdW-DF2 force constants of an adsorbate by finite differences in our DFT code (92 atoms): 190 s on 16 vCPUs (AMD EPYC)."]}